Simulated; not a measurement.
{"formula": "CsYGeSe3", "space_group": "P2_1/m", "property": "orbital make-up of the electronic states", "method": {"name": "r²SCAN+rVV10, with Löwdin's projections of the states", "program": "our DFT code", "known_error": "In our tests on 61 crystals, our DFT code and VASP agreed within 0.05 eV on a centre and 1 point on a share nine times in ten, but another choice of orbitals often changes a share by 10 to 60% of itself, and typically moves a centre by 0.1 eV, or by 0.3 for an early metal's d and 0.7 for a metal's p."}, "notes": ["Our DFT code projects the states on free atoms' orbitals, made orthogonal by Löwdin's method, and our own script averages over energy, so counts and shares are approximate.", "A shell's centre is the mean energy of the middle 80% of its filled states, over all its element's atoms, and its marks are the means around their 10% and 90% points. Its count includes its share of the bonds, so a formally empty shell has one too.", "Energies are from the valence-band top, and states are counted down to −17 eV. A shell may have gaps between its marks, so its centre is a mean and needn't be a level. Weight in a distant band can pull a mark far out, and the centre too.", "The shares of the highest filled and the lowest empty state are means over any states that are degenerate with them. Those within 0.3 eV can differ, since a flatter band nearby can outweigh that state.", "The rest of the states lies in shells that aren't named, such as most elements' outer s, or in no orbital, as between the atoms. Most metals' empty p shells aren't projected on, so their neighbours' counts and shares take in part of that weight.", "The empty d shell of Cs isn't projected on, so the other atoms' shares take in part of that weight.", "The d shell of Y is wide enough to take in part of the neighbours' states, so its weight in the filled states can be too high.", "These states are calculated without spin–orbit coupling, which would split Cs 5p and Se 4p.", "The remaining notes are on the crystal's structure and ground state.", "The gap in r²SCAN+rVV10 is typically 20 to 30% too narrow, by our tests."], "values": {"filled_shells": {"Cs 5p": {"electrons_per_atom": 6.0, "centre_eV": -8.57, "lower_mark_eV": -8.9, "upper_mark_eV": -8.2}, "Y 4d": {"electrons_per_atom": 1.8, "centre_eV": null, "lower_mark_eV": null, "upper_mark_eV": -1.4}, "Ge 4s": {"electrons_per_atom": 1.7, "centre_eV": -7.19, "lower_mark_eV": -11.9, "upper_mark_eV": -1.0}, "Ge 4p": {"electrons_per_atom": 2.1, "centre_eV": null, "lower_mark_eV": null, "upper_mark_eV": -1.1}, "Se 4p": {"electrons_per_atom": 4.7, "centre_eV": -2.13, "lower_mark_eV": -4.0, "upper_mark_eV": -0.9}}, "shares_within_0.3_eV_of_the_valence_band_top_percent": {"Se 4p": 62, "Ge 4s": 20, "Ge 4p": 10, "Y 4d": 4, "the rest": 4}, "shares_within_0.3_eV_of_the_conduction_band_bottom_percent": {"Ge 4p": 52, "Se 4p": 20, "Ge 4s": 13, "Y 4d": 2, "the rest": 14}, "shares_of_the_highest_filled_state_percent": {"Se 4p": 65, "Ge 4s": 21, "Ge 4p": 8, "Y 4d": 2, "the rest": 3}, "shares_of_the_lowest_empty_state_percent": {"Ge 4p": 53, "Se 4p": 16, "Ge 4s": 11, "Y 4d": 2, "the rest": 19}}, "structure": {"cell": {"a": 9.073, "b": 4.038, "c": 11.424, "beta": 112.48}, "sites": [["Cs", "2e", 0.2323, 0.25, 0.2782], ["Y", "2e", 0.6322, 0.25, 0.1563], ["Ge", "2e", 0.1257, 0.25, 0.5578], ["Se", "2e", 0.1226, 0.25, 0.7708], ["Se", "2e", 0.6032, 0.25, 0.9014], ["Se", "2e", 0.6772, 0.25, 0.4207]], "relaxed_in": "r²SCAN+rVV10", "starting_structure": "a calculated one from the Alexandria database"}, "ground_state": {"method": "r²SCAN+rVV10", "program": "our DFT code", "energy_above_hull_meV_per_atom": 24, "magnetic_order": "none"}, "notes_on_the_results": {"notes": ["Part of Y 4d lies far down, among the s bands, which pull its lower mark down to −11.6 eV, and can pull its centre too, which comes out at −3.14 eV, so neither is given as a value.", "Part of Ge 4p lies far down, among the s bands, which pull its lower mark down to −11.6 eV, and can pull its centre too, which comes out at −3.93 eV, so neither is given as a value.", "The highest energy at which Cs 5p holds most of the states is −8.14 eV, with no empty range between that and the next filled states."]}, "run_times": {"this_property": ["Our DFT code, r²SCAN+rVV10 single point with density of states (12 atoms, 54 k-points, 588-point k-mesh for the density of states): 37 s on 16 vCPUs (AMD EPYC)."]}}